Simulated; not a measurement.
{"property": "capture of carriers at a defect's level", "host": "4H-SiC", "formula": "SiC", "space_group": "P6_3mc", "defect": "Be on a site of Si next to Sc on a site of Si", "symbol": "Be_Si–Sc_Si", "level": "(-1/-2)", "lies_on": "the quasi-cubic site of Si and the quasi-cubic site of Si", "method": "Every value is calculated by DFT, and not measured, in our plane-wave PAW DFT code. Each is under its method's name: the screened hybrid HSE06; DD-r²SCAN, which is r²SCAN with a share of 1/ε∞ = 0.151 of unscreened exact exchange; the middle-range hybrid HISS; or plain r²SCAN, whose gap is too narrow. The cell has 160 sites, on r²SCAN's lattice, with a shifted 2×2×2 k-mesh and smooth cutoffs centred on 390 eV (HSE06, DD-r²SCAN, HISS and r²SCAN). Each charge's start came from a search of many sites, shapes and spins in r²SCAN and HSE06, on an earlier build. HSE06 relaxed those starts. To find two states that a downhill path joins, one charge's structure is then given the other charge and relaxed. Each method relaxed both states at those spins, and followed each along the line through the minima, with closed shells kept unpolarised. Lower electronic states were searched for at both minima's structures, and not at the other points. The points take a looser SCF tolerance than the default, which moved a test's energy by under 0.2 meV. Where the carrier leaves its orbital on the defect, the difference of the two curves is extended as a straight line. Levels have Kumagai and Oba's correction (Phys. Rev. B 89, 195205), and count from that method's own band edges. The ions beyond the cell are added, as a second vibration that a point charge displaces, to the relaxation energies, Huang–Rhys factors, light, barriers and cross-sections. Cross-sections follow Alkauskas, Yan and Van de Walle (Phys. Rev. B 90, 075202), on each method's anharmonic curves. All take HSE06's electron–phonon coupling with the bands within 26 meV of the edge, uncorrected for the cell's charge, and a point charge's Sommerfeld factor at HSE06's harmonic mean mass. That analysis is by our own code. There is no spin–orbit coupling, dispersion term, vibrational entropy or narrowing of the gap by vibrations.", "lab_check": {"result": "This kind missed most of the marks that were set before it was compared with measurements. Only its levels passed. The figures are HSE06's, mostly for Si, Ge and GaN, and no gate oxide or silicon nitride was checked.", "levels": "Passed in HSE06 and DD-r²SCAN, and missed in the other two. 55 of 57 were found, and missed by 0.13 eV on average (10% of the gap), and by up to 0.67. DD-r²SCAN's missed by 0.13, HISS's by 0.18 and r²SCAN's by 0.28. Differences within a host missed by 0.14 eV, which is 90% of their mean size, though those over 0.2 eV had the right sign in 93% of pairs. The only three in oxides (Ga₂O₃ and ZnO) were all about 0.4 eV too shallow (34 to 71% of their depth). HSE06's gaps of GaN and AlN are 8% too narrow, and the other hybrids' 5 to 16% too wide. Oxides' gaps may be further off.", "relaxation_energies": "Missed. 20 were too large by 0.17 eV on average (53% of the measured mean), as an offset and not a factor, and the other hybrids' were larger still. In GaN about 0.07 eV of that comes from how the measured ones are defined. Changes within a host were good to 28%, and those over 0.1 eV had the right sign in 96% of pairs. Ten phonon energies were 37% too low, largely as they leave out the ions beyond the cell.", "light": "Missed. All 16 energies were too low, by 0.45 eV on average (17%; DD-r²SCAN's missed by 12% and HISS's by 11%) and by up to 1.3 in ZnO, though changes over 0.2 eV within a host all had the right sign. Ten widths in GaN were within 11% on average, but their order was unreliable.", "cross_sections": "Missed badly. 30 of 44 got a value. The 16 that release under three times their relaxation energy were off by a median factor of 10, and by up to 10⁵. The other 14 were off by a median factor of about 6,000, and by up to 10¹⁰ or more, nearly all too low, as were all 7 at attractive centres.", "barriers": "Missed. The cross-sections' own had a value for only 11, which missed by 0.02 eV on average, or as much as their size. Of the 16 classical barriers on the curves, 8 were under 0.1 eV, and the rest were 0.12 to 2.3 eV. So a high barrier or a small cross-section here doesn't show that the real capture is slow."}, "known_error": "A random sample, of 69 levels of 25 defects, was repeated in HSE06 in a cell about twice as large, at one k-point. In gaps over 2 eV the levels moved by 0.3% of the gap on average, the relaxation energies by 1.5% of their mean and the barriers by 5% of theirs. In narrower gaps those were 1.3%, 7% and 27%, the last mostly in a few cases. Cross-sections typically moved under twofold, but at worst by over 10⁵ (in Ge). By the later, fuller set of those repeats, about one in nine distances between the minima, and one in seven Huang–Rhys factors, moved by 10% or more. Searching 26 crossings in all coordinates changed their barriers by about 20% of their mean, and lowered 5 by over 0.1 eV. In a small cell, VASP's HSE06 repeated 172 sums of the two relaxation energies to 0.3% of their mean in the wider gaps, and to 0.5% in the narrower. In one more it ended in another electronic state, and was 55% higher. A barrier that rests on an extended curve is rough. Searching 61 defects again, with three times the random moves, found a lower state at 7 of their 183 stable charges (4%).", "definitions": "Q is the mass-weighted distance along the straight line from the higher charge's minimum (x = 0) to the lower's (x = 1). A charge's relaxation energy is its energy at the other's structure above its own minimum. Its phonon energy is from the cell's curvature along Q about that minimum, and its Huang–Rhys factor counts the phonons in its relaxation. A barrier on the curves is the least classical energy at which the two states meet, with the carrier at its band's edge. Tunnelling or a crossing off the line can make a real activation energy far lower, and a repulsive centre's field adds to it. Marcus's is (released − λ)²/4λ, for the mean relaxation energy λ, where the two are within twofold. A capture is inverted if it releases more than the final charge's relaxation energy. Light's energies are vertical ones, between the level and that band's edge. They're given where they lie in the gap and both charges keep the carrier on the defect, and don't show that it glows. A width is at half height, for a Gaussian. It takes one vibration along the line for all those in the cell, and so is narrower than they would give wherever soft and stiff ones both take part. A cross-section is for direct capture by many phonons alone, into one final structure, and is the coefficient over √(3kT/m), with the density-of-states mass. It leaves out capture through excited or hydrogen-like states, other vibrations, Auger capture and light, so a real one can be far larger. The carrier is taken to be in its band, though many oxides trap holes by themselves. A host's atom between the sites, with an empty site beside it, has sometimes just swung aside by about 1 Å, with its bonds whole. A small v is a vacancy.", "notes_with_values_in_HSE06_unless_they_name_another_method": ["Some of these results are doubtful; see the notes after them."], "band_gap_eV": {"HSE06": 3.14, "DD-r²SCAN": 3.5, "HISS": 3.68, "r²SCAN": 2.61}, "level_above_valence_band_eV": {"HSE06": 1.35, "DD-r²SCAN": 1.28, "HISS": 1.48, "r²SCAN": 0.84}, "distance_between_the_minima_u½Å": {"HSE06": 3.01, "DD-r²SCAN": 2.69, "HISS": 3.07, "r²SCAN": 1.28}, "longest_move_of_an_atom_Å": {"HSE06": 0.46, "DD-r²SCAN": 0.41, "HISS": 0.47, "r²SCAN": 0.18}, "part_of_each_relaxation_energy_from_ions_beyond_the_cell_eV": 0.09, "states": [{"charge": -1, "net_spin_μB": 0, "structure_in_HSE06": "One Be lies 0.31 Å from a 4-fold site of Si, with 4 C at 1.76 to 1.93 Å. One Sc lies 0.34 Å from a 4-fold site of Si, with 5 C at 2.11 to 2.88 Å. Those two atoms are 2.85 Å apart.", "relaxation_energy_eV": {"HSE06": 0.68, "DD-r²SCAN": 0.57, "HISS": 0.9, "r²SCAN": 0.32}, "phonon_energy_meV": {"HSE06": 36, "DD-r²SCAN": 28, "HISS": 38, "r²SCAN": 35}, "Huang_Rhys_factor": {"HSE06": 17.0, "DD-r²SCAN": 18.0, "HISS": 22.0, "r²SCAN": 7.5}}, {"charge": -2, "net_spin_μB": 1, "structure_in_HSE06": "One Be lies on a 4-fold site of Si, with 4 C at 1.83 to 1.93 Å. One Sc lies on a 4-fold site of Si, with 4 C at 2.10 to 2.15 Å. Those two atoms are 2.94 Å apart.", "relaxation_energy_eV": {"HSE06": 2.06, "DD-r²SCAN": 1.87, "HISS": 2.34, "r²SCAN": 0.53}, "phonon_energy_meV": {"HSE06": 51, "DD-r²SCAN": 51, "HISS": 54, "r²SCAN": 48}, "Huang_Rhys_factor": {"HSE06": 39.0, "DD-r²SCAN": 36.0, "HISS": 43.0, "r²SCAN": 9.9}}], "electron_capture": {"reaction": "Be_Si–Sc_Si(-1) + e⁻ → Be_Si–Sc_Si(-2)", "centre": "repulsive", "energy_released_eV": {"HSE06": 1.79, "DD-r²SCAN": 2.22, "HISS": 2.2, "r²SCAN": 1.76}, "barrier_rests_on_an_extended_curve_in": "HSE06, DD-r²SCAN and HISS", "barrier_on_the_curves_eV": {"HSE06": 0.01, "DD-r²SCAN": 0.01, "HISS": 0.0}, "Marcus's_barrier_eV": {"r²SCAN": 1.04}, "emitted_light_eV": {"DD-r²SCAN": 0.35, "r²SCAN": 1.23}, "its_width_at_0_K_eV": {"r²SCAN": 0.46}, "absorbed_light_that_frees_the_carrier_eV": {"HSE06": 2.47, "DD-r²SCAN": 2.79, "HISS": 3.1, "r²SCAN": 2.09}, "direct_multiphonon_cross_section_at_300_K_cm²": {"HSE06": 1.7e-17, "DD-r²SCAN": 1.8e-17, "HISS": 2.3e-17}, "its_range_among_the_hybrids_in_decades": 0.1, "in_HSE06": {"coupling_eV_per_u½Å": 0.017, "coupling_taken_at": "Be_Si–Sc_Si(-2)", "Sommerfeld_factor_at_300_K": 0.014, "coefficient_at_300_K_cm³_per_s": 3.3e-10, "cross_section_cm²": {"150 K": 5e-18, "450 K": 2.7e-17}, "its_activation_energy_near_300_K_eV": 0.04}}, "hole_capture": {"reaction": "Be_Si–Sc_Si(-2) + h⁺ → Be_Si–Sc_Si(-1)", "centre": "attractive", "energy_released_eV": {"HSE06": 1.35, "DD-r²SCAN": 1.28, "HISS": 1.48, "r²SCAN": 0.84}, "barrier_on_the_curves_eV": {"HSE06": "not found, as the level stops moving", "DD-r²SCAN": "not found, as the level stops moving"}, "Marcus's_barrier_eV": {"r²SCAN": 0.1}, "emitted_light_eV": {"HSE06": 0.67, "DD-r²SCAN": 0.71, "HISS": 0.58, "r²SCAN": 0.52}, "its_width_at_0_K_eV": {"HSE06": 0.31, "DD-r²SCAN": 0.31, "HISS": 0.35, "r²SCAN": 0.3}, "absorbed_light_that_frees_the_carrier_eV": {"DD-r²SCAN": 3.15, "r²SCAN": 1.38}, "doubts_on_the_cross_section": "An attractive centre often captures much faster through its hydrogen-like states.", "direct_multiphonon_cross_section_at_300_K_cm²": {"HISS": 2e-15}, "in_HSE06": {"coupling_eV_per_u½Å": 0.11, "coupling_taken_at": "Be_Si–Sc_Si(-2)", "Sommerfeld_factor_at_300_K": 27.0}}, "agreement_between_methods": {"the_level_lies": {"in the gap's lower half": "HSE06, DD-r²SCAN, HISS and r²SCAN"}, "the_lower_barrier_on_the_curves_is": {"the electron's": "HISS and r²SCAN"}, "the_electron's_capture_is": {"not inverted": "HSE06 and HISS", "inverted": "DD-r²SCAN and r²SCAN"}, "the_hole's_capture_is": {"inverted": "HSE06, DD-r²SCAN, HISS and r²SCAN"}, "range_of_λ_among_the_hybrids_as_percent_of_its_mean": 28}, "atoms_in_HSE06": {"orbital_that_takes_the_carrier": "By Löwdin's projections at x = 0.5 and one k-point, which can make like atoms differ, it has 34% on C1 (mostly p), 25% on C4 (mostly p) and 9% on Sc1 (mostly d), and 3% on the half of the atoms that is furthest from the defect.", "columns": "atom | place at x = 0, in Å from the defect's middle | move to x = 1, in Å | moments at x = 0 and 1, in μB | Bader charges likewise", "nearest_atoms": ["Be1 | 0.85 -1.13 0.17 | -0.16 -0.12 -0.13 | 0.00 0.03 | 1.65 1.65", "Sc1 | -0.85 1.13 -0.17 | 0.01 0.13 0.07 | 0.00 0.12 | 1.82 1.80", "C1 | -0.65 -1.15 -0.74 | -0.24 0.39 -0.01 | 0.00 0.41 | -2.08 -2.35", "C2 | 2.21 -0.31 -0.64 | -0.04 -0.03 0.00 | 0.00 0.01 | -2.90 -2.87", "C3 | 0.65 -1.23 1.95 | -0.02 -0.01 -0.04 | 0.00 0.00 | -2.90 -2.88", "C4 | 0.31 -2.75 -0.73 | 0.29 -0.30 0.08 | 0.00 0.14 | -2.12 -2.72", "C5 | 0.77 2.38 -0.67 | 0.04 0.03 -0.03 | 0.00 0.01 | -2.73 -2.76", "C6 | -0.91 1.40 1.98 | 0.00 0.01 0.06 | 0.00 0.00 | -2.74 -2.77", "C7 | -2.58 2.40 -0.67 | -0.02 -0.02 -0.02 | 0.00 0.01 | -2.76 -2.77", "C8 | -0.91 1.35 -3.04 | 0.00 0.05 -0.06 | 0.00 0.02 | -2.80 -2.83", "Si1 | -0.86 -0.54 -2.57 | -0.05 0.09 0.01 | 0.00 0.04 | 2.78 2.84", "Si2 | 2.11 -3.78 0.01 | 0.02 -0.10 -0.02 | 0.00 0.02 | 2.68 2.86", "Si3 | -2.42 -1.42 0.00 | -0.06 0.10 -0.01 | 0.00 0.04 | 2.79 2.85"]}, "curves_in_HSE06": {"columns": "x | Q in u½Å | the cell's energy in eV above its own minimum, of Be_Si–Sc_Si(-1) | of Be_Si–Sc_Si(-2). Brackets mark a point that the curve leaves out, as one charge's electrons are changing their state there or before it, and a dash one that wasn't obtained.", "points": ["-0.73 | -2.20 | 2.715 | –", "-0.61 | -1.84 | 1.480 | –", "-0.46 | -1.39 | 0.611 | –", "-0.41 | -1.24 | 0.444 | (2.862)", "0.00 | 0.00 | 0.000 | (1.973)", "0.25 | 0.75 | 0.060 | 1.293", "0.50 | 1.51 | 0.188 | 0.626", "0.75 | 2.26 | 0.356 | 0.167", "1.00 | 3.01 | 0.596 | 0.000", "1.23 | 3.72 | 0.971 | 0.165", "1.44 | 4.34 | 1.521 | 0.622", "1.64 | 4.96 | 2.355 | 1.424", "1.85 | 5.57 | 3.550 | 2.628"]}, "host_crystal": {"primitive_cell_Å": ["3.0779 0.0000 0.0000", "-1.5390 2.6655 0.0000", "0.0000 0.0000 10.0772"], "supercell_matrix": [[0, 4, 0], [2, -1, -1], [-5, -2, 0]], "nearest_image_Å": 12.3, "means_over_directions_in_r²SCAN": {"optical_permittivity": 6.64, "static_permittivity": 10.0, "mean_longitudinal_optical_phonon_meV": 121}, "masses_of_one_band_and_valley_in_HSE06": {"electron": {"density_of_states": 0.35, "harmonic_mean": 0.34}, "hole": {"density_of_states": 1.6, "harmonic_mean": 0.68}}}, "notes_on_the_results": {"notes_with_values_in_HSE06_unless_they_name_another_method": ["At the other charge's structure Be_Si–Sc_Si(-1) has a lower electronic state than the one whose values are given: by 0.10 eV in DD-r²SCAN (net spin 0 μB) and 0.22 eV in HISS (net spin 0 μB).", "This Be_Si–Sc_Si(-2) lies 0.07 eV above the lowest that was found at that charge, which lies on the hexagonal site of Si and the quasi-cubic site of Si. The level between the two charges' lowest states, which needs a change of site, is at 1.28 eV from the valence band's edge.", "In HSE06 and DD-r²SCAN the level stops moving along the line before it reaches the valence band. An excited state, which an extended curve may follow, or other motions could still take it there, so this doesn't show that holes are captured slowly.", "In HSE06 and HISS the curves leave out one or more points at or between the minima, from where the energy or slope breaks from their trend, so barriers beyond that are less sure.", "In r²SCAN an atom ended over 0.25 Å from its start, so the values are for another structure than HSE06's."]}, "run_times": ["HSE06 relaxation and search for lower electronic states in our DFT code, 4 runs (160 atoms): 25 to 64 s each on one H100.", "HSE06 in our DFT code: both charges' relaxations, the points of both curves, and the searches for lower electronic states (160 atoms): 202 s on one H100.", "HSE06 relaxation of the perfect supercell, and band edges in the primitive cell, in our DFT code (160 atoms): 12 s on one H200.", "HSE06 electron–phonon couplings with the band edges in our DFT code (160 atoms): 94 s on one H100.", "DD-r²SCAN in our DFT code: both charges' relaxations, the points of both curves, and the searches for lower electronic states (160 atoms): 218 s on one H100.", "DD-r²SCAN relaxation of the perfect supercell, and band edges in the primitive cell, in our DFT code (160 atoms): 15 s on one H100.", "HISS in our DFT code: both charges' relaxations, the points of both curves, and the searches for lower electronic states (160 atoms): 267 s on one H100.", "HISS relaxation of the perfect supercell, and band edges in the primitive cell, in our DFT code (160 atoms): 33 s on one H200.", "r²SCAN in our DFT code: both charges' relaxations, the points of both curves, and the searches for lower electronic states (160 atoms): 1,059 s on 32 vCPUs (AMD EPYC 9755).", "r²SCAN relaxation of the perfect supercell, and band edges in the primitive cell, in our DFT code (160 atoms): 17 s on 32 vCPUs (AMD EPYC)."]}